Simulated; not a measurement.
{"formula": "ScIr2B2", "space_group": "I4/mmm", "property": "optical response and colour of a metal", "method": {"name": "r²SCAN", "program": "dft", "known_error": "In our tests on 21 metals, its reflectance near 633 nm missed the measured one by 4 percentage points in the median, but by 19 to 28 in copper, TiN and AuAl₂, and in an earlier test by 38 in VN."}, "notes": ["The spectrum is that of independent particles, without local fields or spin–orbit coupling. The free electrons' damping isn't calculated, but taken as 0.1 eV. The transitions between bands are smeared by 0.1 eV, and their lifetimes, which would smooth peaks and dips, are left out.", "A reflectance is a flat surface's at normal incidence, and the colour is that of its mirror reflection in daylight. They and ε are means over polarisations. The film is free-standing and has that mean ε, and the sunlight is AM1.5G. The sphere is far smaller than the wavelength, and a value for a range is a mean over photon energy. The dip is the lowest clear local minimum from 390 to 750 nm, and its place is only rough.", "The lowest plasmon is taken as the first energy at which ε₁ rises through zero with an ε₂ under 2, or under 5 if that zero is sharp. The strongest peak of energy loss can lie far higher. Over 8 eV ε₁ often grazes zero, so the plasmon can be many eV wide, and another zero could have counted. Its energy hasn't been tested against measurement."], "caution": "The crystal's structure or ground state is in some doubt; see the notes after the results.", "values": {"unscreened_plasma_energy_of_free_electrons_eV": 5.27, "least_unscreened_plasma_energy_over_polarisations_eV": 4.74, "polarisation_of_plasmon_and_onset": "along c", "lowest_plasmon_eV": 8.93, "interband_onset_eV": null, "reflectance_percent": {"450 nm": 46, "550 nm": 43, "633 nm": 44, "650 nm": 43}, "permittivity_at_633_nm": {"ε1": 3.9, "ε2": 13}, "dip_in_reflectance": {"wavelength_nm": 520, "reflectance_percent": 43}, "interband_ε2": {"0.5 eV": 22, "0.75 eV": 32, "1 eV": 19, "1.25 eV": 15, "1.5 eV": 16, "2 eV": 12, "3 eV": 18, "5 eV": 9.8}, "colour_CIELAB": {"L*": 72, "a*": 2, "b*": -3, "C*": 3}, "sunlight_absorbed_by_an_opaque_piece_percent": 47, "daylight_through_a_10_nm_film_percent": 35, "width_of_hyperbolic_range_eV": 0.0, "absorption_of_a_small_sphere_in_water_um2_per_um3": {"400 to 700 nm": 14, "700 to 1350 nm": 7.8}, "mean_interband_ε2_from_800_to_2500_nm": 21}, "structure": {"cell": {"a": 3.816, "c": 8.455}, "sites": [["Sc", "2a", 0, 0, 0], ["Ir", "4d", 0, 0.5, 0.25], ["B", "4e", 0, 0, 0.383]], "relaxed_in": "r²SCAN", "starting_structure": "a calculated one, made by putting other elements into a structure from the Materials Project or the Crystallography Open Database and relaxing it with the learned potential PET-OMat"}, "ground_state": {"method": "r²SCAN", "program": "dft", "energy_above_hull_meV_per_atom": 47, "magnetic_order": "none"}, "notes_on_the_results": {"notes": ["The free electrons' plasma energy is 5.27 eV (4.7 across c and 6.2 along c). The plasmon is given for light polarised along c, where the crystal conducts best. That polarisation's ε₁ first rises through zero at 2.60 eV, but with an ε₂ of 9.3 that is too damped to count as a plasmon. The lowest zero that is sharp, or has little loss, is the plasmon at 8.93 eV.", "Up to 8 eV, the mean ε₂ of the transitions between bands has local peaks of 32 at 0.7 eV and 20 at 2.9 eV. For light polarised along c, the ε₂ of the transitions between bands is already over 1 at 0.3 eV, the lowest energy that is looked at, so no onset is given. A clear window, in which it stays under 1 just above the plasmon, is looked for only where the plasmon lies under 5 eV.", "At 633 nm, by axis, ε is 7.2 + 11i across c and −2.8 + 15i along c. Depending on the polarisation, it reflects 39% across c and 53% along c, a contrast of 15 points by the unrounded values.", "The absorption of a small sphere of it in water has no strong, clear peak between 0.5 and 5 eV, but rises to 41 μm² per μm³ by 5 eV. The sphere's plasmon needs ε₁ near −3.5 and a small ε₂.", "From 1.26 eV to 2.59 eV, ε₁ is negative for one polarisation and positive for another, and that is the widest of several such stretches. But to count as hyperbolic it has to be larger in size than ε₂ in both, and no such range is 0.05 eV wide. Within that stretch it comes nearest at 1.68 eV, where ε is 4.4 + 13i across c and −4.9 + 13i along c.", "The remaining notes are on the crystal's structure and ground state.", "Learned potentials relaxed some other structures of this formula and put them higher, and DFT didn't calculate them, so one may still be lower."]}, "run_times": {"this_property": ["r²SCAN single point with independent-particle optics (5 atoms, 972 k-points, 486-point k-mesh for the optics, 63 bands, k·p interpolation between the k-points): 41 s on 4 vCPUs (AMD EPYC)."]}}